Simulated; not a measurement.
{"film": "amorphous silicon oxycarbide with 9% C and no H", "guest": "Pb", "charge": "0", "method": "Plane-wave PAW DFT in our DFT code, at Γ, in fixed periodic cells with one added atom of the guest. Many starts were proposed by a learned potential, and r²SCAN found every structure here, with a cutoff of 330 eV, coarse grids and a held total spin. Energies are single points at those structures, with a free spin and the program's search for lower electronic states, in r²SCAN, r²SCAN+rVV10 and PBEsol at 570 eV, and in HSE06 and DD-PBE0 at 510 eV. (The cutoffs are smooth, and the program's warnings quote their upper ends, 10% higher.) Another method may prefer another site, spin or path than r²SCAN's. DD-PBE0 is PBE0 with 1/ε∞ of exact exchange, here 0.39. A full shell with a wide gap was tested for a magnetic state only in r²SCAN. There is no spin–orbit coupling, and no thermal or zero-point term. A cell's highest filled and lowest empty Kohn–Sham levels are given where they lie at the guest, shifted for its images, which can put them outside the gap.", "cells": "The film is modelled by 5 periodic cells, with no surface, which were chosen from 12 for a low energy and a wide gap. Each was built from chosen groups, with no dangling bond, by Wooten, Winer and Weaire's bond switching on our own rough springs, at a chosen 2.3 g/cm³, so its chemistry is assumed, and a deposited film has more defects. The learned potential PET-MAD-S 1.6 then relaxed each, with or without a brief anneal, and kept whichever of 50 or more local disturbances lowered it, and r²SCAN+rVV10 relaxed it to zero stress. This record uses 3 of them.", "check_against_measurements": "This film and charge haven't been checked. In the method's main check, which it missed, singly charged ions' barriers in SiO₂ and As₂Se₃ were about a quarter too low. Six looser comparisons were from 56% too low to 31% too high, and four disputed or doubtful measurements were missed by factors of 2 to 9.", "known_errors": "Cells' barriers scatter by a median 21% of their mean. A missed chain leaves a barrier too high, and a missed site too low. Searched twice as hard from another seed, 11 barriers under 2.8 eV moved by a mean of 7% (37% at worst). Higher ones are usually too high: 11 moved by a mean of 12% (39% at worst), mostly downwards. The RPA, at r²SCAN's structures, differed from 113 full shells' barriers by a mean of 4%, and VASP's r²SCAN from 14 barriers by 1%. In cells four times as large, 9 barriers at charge +1 moved by a mean of 1.4%, and 3 other saddles weren't found again. Real films have rarer and deeper traps, and other defects, than a few small cells do.", "film_alone": {"atoms_in_a_cell": {"Si": 42, "C": 10, "O": 64}, "density_g_per_cm3": 2.38, "r²SCAN_permittivity_at_Γ_as_a_median_of_three_cells": {"static": 4.67, "optical": 2.57}, "gap_at_Γ_eV": {"r²SCAN": 5.34, "r²SCAN+rVV10": 5.29, "PBEsol": 4.69, "HSE06": 6.15, "DD-PBE0": 8.11}}, "definitions": "A cell's barrier is the highest top on the lowest chain of hops found that takes the guest from its lowest site to a site at least 10 Å away, and counts from the lowest site. The search, in r²SCAN, pulled the guest from the low sites in many directions, ran elastic bands between some of them, converged the saddles that mattered, and relaxed to both sides of each. The other methods were run only at the first site and r²SCAN's one or two highest tops, so they can miss their own highest. It's that atom's own barrier, with no field and no other defect. The charge is the whole cell's, and the barrier has no correction for its images. The film's strain energy is that of its atoms as they stand, with the guest taken away, over the untouched film. Its lasting change compares the last site with the first, each emptied and relaxed. Two of the film's atoms count as bonded up to 0.33 Å over their covalent radii's sum, unless both are Si, Ge, B or P and they share two or more N, O or C neighbours. A bond is listed as broken or made only if their distance also changes by over 0.5 Å, and a metal's contacts with metals, Si or Ge aren't listed.", "this_charge's_mean_energy_over_the_stablest_at_mid-gap_eV": {"r²SCAN": 0.0, "HSE06": 0.0}, "mean_barrier_eV": {"r²SCAN": 2.83, "r²SCAN+rVV10": 2.82, "PBEsol": 2.67, "HSE06": 2.9, "DD-PBE0": 3.05}, "methods_spread_percent_of_r²SCAN's": 13, "methods_agree_on_the_cells'_order": true, "rates": {"about": "log₁₀ of the rate a second of such a move, from each method's mean barrier, with an assumed prefactor of 10¹³ a second, no field, and the film and the charge unchanged. An error of 0.2 eV is 1.5 powers of ten at 400 °C.", "100 °C": {"r²SCAN": -25.2, "r²SCAN+rVV10": -25.1, "PBEsol": -23.1, "HSE06": -26.2, "DD-PBE0": -28.2, "r²SCAN's_slowest_and_fastest_cells": [-41.6, -6.7]}, "400 °C": {"r²SCAN": -8.2, "r²SCAN+rVV10": -8.1, "PBEsol": -7.0, "HSE06": -8.7, "DD-PBE0": -9.8, "r²SCAN's_slowest_and_fastest_cells": [-17.2, 2.1]}}, "by_cell": {"cell 1": {"search": "11 paths that a learned potential proposed, 1343 pulls (135 of them drawing together atoms of the film that had lost a bond) and 15 bands met 183 sites and 48 converged saddles, in 38,055 force calls, of which the last 14,124 gained little or nothing.", "barrier_eV": {"r²SCAN": 4.04, "r²SCAN+rVV10": 4.02, "PBEsol": 3.71, "HSE06": 4.19, "DD-PBE0": 4.48}, "r²SCAN": {"lowest_site": {"film's_bonds_changed": {"broken": {"Si–O": 1}}, "neighbours_Å": "O 2.15, O 2.67, Si 2.78", "guest's_Bader_charge_e": 1.01, "cell's_moment_μB": 0, "highest_filled_level": {"over_the_film's_valence_edge_eV": 1.62, "share_on_the_guest": 0.31}, "lowest_empty_level": {"over_the_film's_valence_edge_eV": 4.49, "share_on_the_guest": 0.58}, "film's_strain_energy_eV": 4.15, "atoms_within_3.6_Å_of_the_guest_xyz": "O 1.30 1.39 1.00; O -1.19 1.96 -1.36; Si -1.53 0.34 2.29; Si 2.04 1.06 2.38; Si -2.04 1.24 -2.58"}, "highest_top": {"distance_from_the_lowest_site_Å": 7.5, "film's_bonds_changed_since_then": {"broken": {"Si–C": 2}, "made": {"Si–O": 1, "Si–Si": 1}}, "neighbours_Å": "O 2.27, O 2.33, C 2.35, O 2.56", "cell's_moment_μB": 0, "highest_filled_level": {"over_the_film's_valence_edge_eV": 1.84, "share_on_the_guest": 0.02}, "lowest_empty_level": {"over_the_film's_valence_edge_eV": 4.32, "share_on_the_guest": 0.55}, "film's_strain_energy_eV": 6.15, "atoms_within_3.6_Å_of_the_guest_xyz": "O -0.98 1.68 -1.16; O 0.15 -2.18 0.80; C 0.37 0.15 2.32; O 1.47 0.02 -2.10; Si 0.54 -1.66 2.31; O -1.67 2.18 1.23; Si -0.87 2.94 -0.02; C 0.79 3.26 0.48; Si -1.72 1.48 -2.59; O -0.81 0.34 -3.35; Si 0.60 -0.51 -3.41"}, "hops": [{"top_eV": 3.9, "neighbours_at_the_top_Å": "O 2.53, O 2.59", "next_site_eV": 2.41, "neighbours_there_Å": "O 2.37, O 2.49, O 2.59, O 2.59, C 2.60", "guest_moves_Å": 6.7, "film's_largest_move_Å": 1.4, "lesser_sites_passed": 1}, {"top_eV": 4.04, "neighbours_at_the_top_Å": "O 2.27, O 2.33, C 2.35, O 2.56", "next_site_eV": 1.92, "neighbours_there_Å": "C 2.43, O 2.53, C 2.59, O 2.59, O 2.71", "guest_moves_Å": 3.5, "film's_largest_move_Å": 0.3}, {"top_eV": 3.56, "neighbours_at_the_top_Å": "O 2.29, O 2.33", "next_site_eV": 3.56, "neighbours_there_Å": "O 2.33, O 2.34, O 2.57", "guest_moves_Å": 2.4, "film's_largest_move_Å": 0.3}], "film's_bonds_changed_at_the_end": {"broken": {"Si–C": 2}, "made": {"Si–O": 1, "Si–Si": 1}}, "lasting_change_in_the_film_eV": 0.0}}, "cell 2": {"search": "252 pulls and 14 bands met 67 sites and 37 converged saddles, in 7,538 force calls, of which the last 3,677 gained little or nothing.", "barrier_eV": {"r²SCAN": 1.46, "r²SCAN+rVV10": 1.43, "PBEsol": 1.34, "HSE06": 1.43, "DD-PBE0": 1.49}, "r²SCAN": {"lowest_site": {"film's_bonds_changed": {"broken": {"Si–O": 1}}, "neighbours_Å": "O 2.11, Si 2.76", "guest's_Bader_charge_e": 1.06, "cell's_moment_μB": 0, "highest_filled_level": {"over_the_film's_valence_edge_eV": 1.45, "share_on_the_guest": 0.27}, "lowest_empty_level": {"over_the_film's_valence_edge_eV": 4.25, "share_on_the_guest": 0.61}, "film's_strain_energy_eV": 4.8, "atoms_within_3.6_Å_of_the_guest_xyz": "O -1.39 1.25 0.98; Si -1.25 0.00 -2.47; O 1.11 2.23 -1.28; O 0.34 -0.28 -3.03; Si -2.60 2.14 0.46; O 2.84 0.39 -2.16"}, "highest_top": {"distance_from_the_lowest_site_Å": 1.2, "film's_bonds_changed_since_then": {"made": {"Si–O": 1}}, "neighbours_Å": "O 2.44, Si 2.70", "guest's_Bader_charge_e": 0.63, "cell's_moment_μB": 0.0, "guest's_Hirshfeld_moment_μB": 0.07, "highest_filled_level": {"over_the_film's_valence_edge_eV": 2.57, "share_on_the_guest": 0.52}, "lowest_empty_level": {"over_the_film's_valence_edge_eV": 3.63, "share_on_the_guest": 0.65}, "film's_strain_energy_eV": 1.72, "atoms_within_3.6_Å_of_the_guest_xyz": "O -1.32 1.96 -0.60; Si -0.96 1.09 -2.28; O 0.60 0.96 -2.99; O 2.40 -0.86 -2.26; O 0.61 -3.16 -1.48"}, "hops": [{"top_eV": 1.46, "neighbours_at_the_top_Å": "O 2.44, Si 2.70", "next_site_eV": 1.31, "neighbours_there_Å": "O 2.65, Si 2.86", "guest_moves_Å": 1.7, "film's_largest_move_Å": 1.8}, {"top_eV": 1.08, "neighbours_at_the_top_Å": "O 2.54", "next_site_eV": 0.27, "neighbours_there_Å": "O 2.16, Si 2.73", "guest_moves_Å": 2.7, "film's_largest_move_Å": 1.1}, {"top_eV": 1.07, "neighbours_at_the_top_Å": "none (the nearest is O at 2.97)", "next_site_eV": 1.02, "neighbours_there_Å": "O 2.58, Si 2.65, C 2.66", "guest_moves_Å": 10.6, "film's_largest_move_Å": 1.2, "lesser_sites_passed": 7}], "film's_bonds_changed_at_the_end": {"broken": {"Si–C": 1}, "made": {"Si–O": 1}}, "lasting_change_in_the_film_eV": 0.0}}, "cell 3": {"search": "18 paths that a learned potential proposed, 365 pulls (50 of them drawing together atoms of the film that had lost a bond) and 13 bands met 95 sites and 51 converged saddles, in 12,593 force calls, of which the last 7,204 gained little or nothing.", "barrier_eV": {"r²SCAN": 2.98, "r²SCAN+rVV10": 2.99, "PBEsol": 2.95, "HSE06": 3.08, "DD-PBE0": 3.18}, "r²SCAN": {"lowest_site": {"film's_bonds_changed": {"broken": {"Si–C": 2}}, "neighbours_Å": "C 2.38, O 2.60, C 2.65", "guest's_Bader_charge_e": 1.16, "cell's_moment_μB": 0, "highest_filled_level": {"over_the_film's_valence_edge_eV": 1.02, "share_on_the_guest": 0.13}, "film's_strain_energy_eV": 3.41, "atoms_within_3.6_Å_of_the_guest_xyz": "C -0.17 2.10 1.11; O 1.32 -0.88 2.06; C -2.60 -0.12 0.48; O -1.64 1.74 -1.31; O -1.03 -2.14 1.33; Si -2.68 0.42 -1.24; O 1.53 -2.56 -0.05; O -2.00 -0.76 -2.26; Si -1.47 2.77 0.01; O 2.41 2.21 -0.18; Si 1.87 -2.32 1.51; Si 1.47 2.86 1.02; Si -2.64 -1.78 1.13; Si -0.60 1.89 2.88"}, "highest_top": {"distance_from_the_lowest_site_Å": 9.1, "film's_bonds_changed_since_then": "none", "neighbours_Å": "O 2.37, O 2.54, O 2.57", "guest's_Bader_charge_e": 1.49, "cell's_moment_μB": 0, "lowest_empty_level": {"over_the_film's_valence_edge_eV": 2.46, "share_on_the_guest": 0.66}, "film's_strain_energy_eV": 5.15, "atoms_within_3.6_Å_of_the_guest_xyz": "O -0.73 1.11 -1.97; O 0.97 -2.18 0.88; O 0.56 1.02 2.29; O 0.33 -2.60 -1.45; O -2.01 1.44 1.91; Si 0.22 -3.31 0.01; O 1.46 0.11 -2.99; O 2.52 -0.63 2.11; Si -0.03 0.59 -3.44; Si -0.75 1.76 2.92; O -2.81 2.05 -0.43; Si -2.13 2.04 -1.92; Si 1.81 -2.07 2.27"}, "hops": [{"top_eV": 1.65, "neighbours_at_the_top_Å": "C 2.43, C 2.57, O 2.70, Si 2.85", "next_site_eV": 0.9, "neighbours_there_Å": "C 2.44, Si 2.74", "guest_moves_Å": 0.3, "film's_largest_move_Å": 1.4}, {"top_eV": 2.09, "neighbours_at_the_top_Å": "O 2.41, O 2.69, Si 3.13", "next_site_eV": 0.72, "neighbours_there_Å": "O 2.20, O 2.66, Si 2.70", "guest_moves_Å": 3.7, "film's_largest_move_Å": 2.6, "lesser_sites_passed": 1}, {"top_eV": 1.95, "neighbours_at_the_top_Å": "O 2.72", "next_site_eV": 1.3, "neighbours_there_Å": "O 2.70, Si 2.88", "guest_moves_Å": 2.1, "film's_largest_move_Å": 1.2}, {"top_eV": 1.56, "neighbours_at_the_top_Å": "O 2.48", "next_site_eV": 0.55, "neighbours_there_Å": "O 2.33, O 2.44, Si 2.71", "guest_moves_Å": 5.5, "film's_largest_move_Å": 1.5, "lesser_sites_passed": 3}, {"top_eV": 2.42, "neighbours_at_the_top_Å": "O 2.52", "next_site_eV": 1.54, "neighbours_there_Å": "O 2.50, O 2.51, O 2.59, Si 2.71", "guest_moves_Å": 3.0, "film's_largest_move_Å": 1.5}, {"top_eV": 2.98, "neighbours_at_the_top_Å": "O 2.37, O 2.54, O 2.57", "next_site_eV": 2.21, "neighbours_there_Å": "O 2.47, Si 2.82", "guest_moves_Å": 6.4, "film's_largest_move_Å": 2.0, "lesser_sites_passed": 3}], "film's_bonds_changed_at_the_end": {"made": {"Si–O": 1}}, "lasting_change_in_the_film_eV": 0.0}}}, "doubts": ["Some of these results are doubtful; see the notes after them."], "notes_on_the_results": {"doubts": ["In cell 2 the single points put the barrier far from the search's own, so an electronic state probably differs."]}, "run_times": ["further relaxations at one charge, in r²SCAN at the searches' cutoff, in our DFT code, 3 runs (117 atoms): 81 to 94 s each on one H100.", "a stretch of the search for hops, in r²SCAN at the searches' cutoff, in our DFT code, 6 runs (117 atoms): 325 to 3,361 s each on one H100.", "searches for saddles and their ends with a learned potential, and not DFT, 4 runs (117 atoms): 143 to 299 s each on one shared H100.", "saddles from proposed paths, in r²SCAN at the searches' cutoff, in our DFT code, 2 runs (117 atoms): 191 to 319 s each on one H100.", "single points in r²SCAN, with the search for lower states, in our DFT code, 8 runs (116 to 117 atoms): 283 to 1,375 s each on 8 vCPUs (AMD EPYC 9755).", "single points in r²SCAN, then r²SCAN+rVV10, then PBEsol, with the search for lower states, in our DFT code, 7 runs (117 atoms): 181 to 626 s each on 8 vCPUs (AMD EPYC 9755).", "single points in HSE06, then DD-PBE0, with the search for lower states, in our DFT code, 7 runs (117 atoms): 29 to 47 s each on one H100.", "relaxations of the film with the guest taken out, in r²SCAN at the searches' cutoff, in our DFT code, 3 runs (116 atoms): 251 to 316 s each on 4 vCPUs (AMD EPYC 9755)."]}